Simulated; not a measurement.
{"formula": "Ag3In(AsO4)2", "space_group": "C2/m", "property": "large polarons", "method": {"name": "r²SCAN, by Fröhlich's model and Feynman's solution of it, from the band masses, the Born charges and the vibrations at Γ", "program": "dft", "known_error": "In our tests on six simple semiconductors and halides, the electrons' coupling lay within 20% of the value that follows from measurements in five (listed by Devreese, arXiv:cond-mat/0004497) and was half of it in CuCl (whose measured phonon we took from memory), and holes, edges of d or f bands and compounds of Pb, Bi or Po weren't tested."}, "notes": ["Spin–orbit coupling is left out. Where an edge is made of the levels of In or As, other than s levels, it can change that carrier's mass severalfold, and the other values change with the mass.", "Masses are in electron masses, at the polar phonons' energy from each band edge, and α is the Fröhlich coupling. The model leaves out short-range forces, which can trap a carrier whatever its α.", "Here k is in the reciprocal vectors of the cell that is given.", "The remaining notes are on the crystal's structure and ground state.", "r²SCAN puts Cu's and Ag's filled d levels too high, so such a compound's gap is typically 0.8 to 1.5 eV too narrow, and can close."], "caution": "Some of these results are doubtful; see the notes after them.", "values": {"electron_frohlich_coupling": null, "electron_polaron_binding_meV": null, "electron_polaron_mass_m_e": null, "hole_frohlich_coupling": null, "hole_polaron_binding_meV": null, "hole_polaron_mass_m_e": null, "mean_longitudinal_polar_phonon_meV": null}, "structure": {"cell": {"a": 9.048, "b": 5.743, "c": 7.259, "beta": 92.7}, "sites": [["Ag", "2a", 0, 0, 0], ["Ag", "4i", 0.3215, 0, 0.8123], ["In", "2c", 0, 0, 0.5], ["As", "4i", 0.3443, 0, 0.2963], ["O", "4i", 0.2388, 0, 0.4816], ["O", "4i", 0.2386, 0, 0.1002], ["O", "8j", 0.0391, 0.2657, 0.7072]], "relaxed_in": "r²SCAN", "starting_structure": "a calculated one, made by putting other elements into a structure from the Materials Project or the Crystallography Open Database and relaxing it with the learned potential PET-OMat"}, "ground_state": {"method": "r²SCAN", "program": "dft", "energy_above_hull_meV_per_atom": 10, "magnetic_order": "none"}, "notes_on_the_results": {"notes": ["A vibration at Γ is imaginary, at 32i cm⁻¹, so the crystal would distort. That vibration's kinetic energy is 57% Ag and 31% O.", "ε∞ is 4.15. What follows is for the undistorted crystal, and leaves out any vibration that stays imaginary with the long wave's own field. By the others, 1/ε∞ − 1/ε₀, as a mean over directions, is 0.154. The longitudinal polar modes that screen most lie between 8 and 107 meV. One mean stands for them only roughly. Of all this, only ε∞ counts as a value.", "Electrons, at Γ: the conductivity mass is 0.31, and α uses ⟨√m⟩² = 0.31. Summed over the polar modes, α is 1.80, and with a mean phonon of 37 meV the length √(ħ/2mω) is 18.4 Å. The polaron is bound by 67.7 meV, and its mass is 0.43. None of these numbers for the electrons counts as a value, since the crystal would distort.", "Holes, at a point near k = (0, 0.53, 0.5): the conductivity mass is 3.1, and α uses ⟨√m⟩² = 3.4. Summed over the polar modes, α is 5.98, and with a mean phonon of 37 meV the length √(ħ/2mω) is 5.5 Å. The polaron is bound by 246 meV, and its mass is 34. With the band's anisotropy, the coupling is taken to add to the polaron's mass as α = 6.65 would in a round band. By direction and band, the masses run from about 1.7 to 6.2 or more, so one mass stands for them only roughly. The polaron's binding and mass are unsure, since so strongly coupled a carrier may well trap itself and hop, which a large polaron's model doesn't describe. None of these numbers for the holes counts as a value, since the crystal would distort.", "With so narrow a calculated gap, ε∞ and a light band's mass can be far off, and the polarons' values with them."]}, "run_times": {"this_property": ["r²SCAN DFPT Γ-point phonons, permittivity and Born charges with their ground state (14 atoms, 147 k-points, further k-points of its own for the field's response): 87 s on 16 vCPUs (AMD EPYC).", "r²SCAN DFPT Γ-point phonons with their ground state (14 atoms, 480 k-points): 86 s on 16 vCPUs (AMD EPYC).", "r²SCAN single point with band energies, 2 runs (14 atoms, 147 k-points): 6 s (bands at 105 k-points) and 6 s (bands at 196 k-points) on 16 vCPUs (AMD EPYC).", "Together these used 49 vCPU-minutes."]}}